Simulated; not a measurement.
{"formula": "Cs2SnBr6", "space_group": "Fm-3m", "property": "the gap and the moments in a hybrid functional", "method": {"name": "a hybrid functional, starting from the crystal as relaxed in r²SCAN+rVV10", "program": "dft", "settings": {"hybrid": "r2SCAN0"}, "run_in": "r²SCAN0", "as_run": ["The DFT code calculated the crystal as relaxed in r²SCAN+rVV10, with no atom moved, in r²SCAN0, which has 25% exact exchange at every range, with the rest of exchange and correlation from r²SCAN."], "in_general": "Bands and any moments are made self-consistent in the hybrid from the ground state's magnetic order, with atoms held and without spin–orbit coupling. The less a crystal screens, the more exact exchange it needs. In our tests against 125 nonmagnetic solids' measured gaps, HSE06 was mostly nearer where PBE0 gave under 5 eV, which averaged 0.5 too wide. PBE0 was nearer above. Beyond 6.5 eV both fell short. The DFT code gives the levels and the moments, and our own scripts find the band edges among them."}, "notes": ["The DFT code calculated the crystal as relaxed in r²SCAN+rVV10, with no atom moved, in r²SCAN0, which has 25% exact exchange at every range, with the rest of exchange and correlation from r²SCAN."], "structure": {"cell": {"a": 10.778}, "sites": [["Cs", "8c", 0.25, 0.25, 0.25], ["Sn", "4a", 0, 0, 0], ["Br", "24e", 0.2434, 0, 0]], "relaxed_in": "r²SCAN+rVV10", "starting_structure": "a calculated one from the Materials Project"}, "values": {"band_gap_by_r²SCAN0_in_eV": 3.29}, "notes_on_the_results": {"notes": ["Band gap (r²SCAN0): 3.29 eV, direct, at Γ. r²SCAN+rVV10's own gap is 1.66 eV, and direct."]}, "run_times": {"this_calculation": ["r²SCAN0 single point with band energies (9 atoms, 3×3×3 k-mesh, bands at 3 k-points): 10 s on 16 vCPUs (AMD EPYC)."]}}